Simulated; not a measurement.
{"formula": "Ca3Y3Ge4", "space_group": "Amm2", "property": "optical response and colour of a metal", "method": {"name": "r²SCAN", "program": "dft", "known_error": "In our tests on 21 metals, its reflectance near 633 nm missed the measured one by 4 percentage points in the median, but by 19 to 28 in copper, TiN and AuAl₂, and in an earlier test by 38 in VN."}, "notes": ["The spectrum is that of independent particles, without local fields or spin–orbit coupling. The free electrons' damping isn't calculated, but taken as 0.1 eV. The transitions between bands are smeared by 0.1 eV, and their lifetimes, which would smooth peaks and dips, are left out.", "A reflectance is a flat surface's at normal incidence, and the colour is that of its mirror reflection in daylight. They and ε are means over polarisations. The film is free-standing and has that mean ε, and the sunlight is AM1.5G. The sphere is far smaller than the wavelength, and a value for a range is a mean over photon energy.", "The lowest plasmon is taken as the first energy at which ε₁ rises through zero with an ε₂ under 2, or under 5 if that zero is sharp. The strongest peak of energy loss can lie far higher. Over 8 eV ε₁ often grazes zero, so the plasmon can be many eV wide, and another zero could have counted. Its energy hasn't been tested against measurement."], "structure": {"cell": {"a": 4.345, "b": 10.677, "c": 10.867}, "sites": [["Ca", "2a", 0, 0, 0], ["Ca", "4e", 0.5, 0.247, 0.0747], ["Y", "2a", 0, 0, 0.6515], ["Y", "4d", 0, 0.1751, 0.3263], ["Ge", "2b", 0.5, 0, 0.2153], ["Ge", "2b", 0.5, 0, 0.4481], ["Ge", "4e", 0.5, 0.1199, 0.8199]], "relaxed_in": "r²SCAN", "starting_structure": "a calculated one from the Alexandria database"}, "values": {"unscreened_plasma_energy_of_free_electrons_eV": 1.65, "least_unscreened_plasma_energy_over_polarisations_eV": 1.27, "polarisation_of_plasmon_and_onset": "along c", "lowest_plasmon_eV": 13.89, "interband_onset_eV": null, "reflectance_percent": {"450 nm": 45, "550 nm": 44, "633 nm": 43, "650 nm": 43}, "permittivity_at_633_nm": {"ε1": 7.9, "ε2": 14}, "interband_ε2": {"0.5 eV": 14, "0.75 eV": 12, "1 eV": 15, "1.25 eV": 16, "1.5 eV": 14, "2 eV": 14, "3 eV": 13, "5 eV": 7.8}, "colour_CIELAB": {"L*": 72, "a*": -1, "b*": -1, "C*": 2}, "sunlight_absorbed_by_an_opaque_piece_percent": 55, "daylight_through_a_10_nm_film_percent": 29, "width_of_hyperbolic_range_eV": 0.0, "absorption_of_a_small_sphere_in_water_um2_per_um3": {"400 to 700 nm": 14, "700 to 1350 nm": 4.5}, "mean_interband_ε2_from_800_to_2500_nm": 14}, "ground_state": {"method": "r²SCAN", "program": "dft", "energy_above_hull_meV_per_atom": 88, "magnetic_order": "none"}, "notes_on_the_results": {"notes": ["The free electrons' plasma energy is 1.65 eV (1.3 along a, 1.7 along b and 1.9 along c). The plasmon is given for light polarised along c, where the crystal conducts best. That polarisation's ε₁ first rises through zero at 0.42 eV, but with an ε₂ of 11 that is too damped to count as a plasmon. The lowest zero that is sharp, or has little loss, is the plasmon at 13.89 eV.", "Up to 8 eV, the mean ε₂ of the transitions between bands has a local peak of 18 at 1.7 eV. For light polarised along c, the ε₂ of the transitions between bands is already over 1 at 0.3 eV, the lowest energy that is looked at, so no onset is given. A clear window, in which it stays under 1 just above the plasmon, is looked for only where the plasmon lies under 5 eV.", "At 633 nm, depending on the polarisation, it reflects 42% along a, 46% along b and 41% along c, a contrast of 6 points by the unrounded values.", "The absorption of a small sphere of it in water has no strong, clear peak between 0.5 and 5 eV, but rises to 61 μm² per μm³ by 5 eV. The sphere's plasmon needs ε₁ near −3.5 and a small ε₂.", "From 3.92 eV to 4.79 eV, ε₁ is negative for one polarisation and positive for another, and that is the widest of several such stretches. But to count as hyperbolic it has to be larger in size than ε₂ in both, and no such range is 0.05 eV wide. Within that stretch it comes nearest at 4.12 eV, where ε is 0.35 + 9.4i along a, −1.1 + 7.7i along b and 0.56 + 7.7i along c."]}, "run_times": {"this_property": ["r²SCAN single point with independent-particle optics (10 atoms, 224 k-points, 112-point k-mesh for the optics, 160 bands, k·p interpolation between the k-points): 91 s on 4 vCPUs (AMD EPYC)."]}}